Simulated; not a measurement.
{"series": "Ions by the loss of Cl from AsClₙ, in the gas", "what_changes": "the number of Cl ligands, n", "about": "These values are gathered from the members' own records, and the series may have further members that aren't given here. A pair of members is compared in the methods that have both. The methods disagree on it if two put it in opposite orders, each by more than any stated margin, and it's otherwise too close to tell if one is within that margin. Signs are counted likewise. A percentage is null where the mean size is within the margin. Agreement between methods doesn't show that they're right.", "quantities": [{"quantity": "the threshold at 0 K of dissociative attachment, with the electron on what is lost, in eV", "methods_and_checks": ["A threshold is the least energy that an electron has to bring for the parts at rest, with no barrier or resonance calculated, and a negative one means that the step gives out energy. Single points in PySCF, in a triple-zeta basis with diffuse functions (quadruple zeta for CCSD(T)), on ωB97X-D3(BJ) structures, with a shared spin–orbit shift and, unless the value is vertical, zero-point energy. A member may never have been made. Each ion has the lowest form that any start reached. Other isomers weren't searched for, and may lie lower. Thresholds of attachment aren't checked against measurements."], "members": [{"member": "e⁻ + AsCl → As + Cl⁻", "ωB97M-V": -0.41, "PBE0-D3(BJ)": -0.29, "r²SCAN-D4": -0.28, "B2GP-PLYP-D3(BJ)": -0.43, "CCSD(T)": -0.55}, {"member": "e⁻ + AsCl2 → AsCl + Cl⁻", "ωB97M-V": -0.41, "PBE0-D3(BJ)": -0.31, "r²SCAN-D4": -0.33, "B2GP-PLYP-D3(BJ)": -0.41, "CCSD(T)": -0.46}, {"member": "e⁻ + AsCl3 → AsCl2 + Cl⁻", "ωB97M-V": -0.44, "PBE0-D3(BJ)": -0.37, "r²SCAN-D4": -0.4, "B2GP-PLYP-D3(BJ)": -0.41, "CCSD(T)": -0.4}], "agreement": {"margin": 0.05, "all methods": {"on_each_member's_sign": {"agree": 3, "disagree": 0}, "on_each_pair's_order": {"agree": 0, "disagree": 2, "too_close_to_tell": 1}}, "PBE0-D3(BJ) against ωB97M-V": {"on_each_member's_sign": {"agree": 3, "disagree": 0}, "on_each_pair's_order": {"agree": 0, "disagree": 0, "too_close_to_tell": 3}, "mean_difference": 0.0967, "mean_absolute_difference_as_percent_of_the_mean_size": 23.0, "mean_absolute_difference_in_changes_between_members_as_percent_of_their_mean_size": null}, "r²SCAN-D4 against ωB97M-V": {"on_each_member's_sign": {"agree": 3, "disagree": 0}, "on_each_pair's_order": {"agree": 0, "disagree": 0, "too_close_to_tell": 3}, "mean_difference": 0.0833, "mean_absolute_difference_as_percent_of_the_mean_size": 19.8, "mean_absolute_difference_in_changes_between_members_as_percent_of_their_mean_size": null}, "B2GP-PLYP-D3(BJ) against ωB97M-V": {"on_each_member's_sign": {"agree": 3, "disagree": 0}, "on_each_pair's_order": {"agree": 0, "disagree": 0, "too_close_to_tell": 3}, "mean_difference": 0.00333, "mean_absolute_difference_as_percent_of_the_mean_size": 4.0, "mean_absolute_difference_in_changes_between_members_as_percent_of_their_mean_size": null}, "CCSD(T) against ωB97M-V": {"on_each_member's_sign": {"agree": 3, "disagree": 0}, "on_each_pair's_order": {"agree": 0, "disagree": 0, "too_close_to_tell": 3}, "mean_difference": -0.05, "mean_absolute_difference_as_percent_of_the_mean_size": 18.3, "mean_absolute_difference_in_changes_between_members_as_percent_of_their_mean_size": null}}}, {"quantity": "the threshold at 0 K of dissociative ionisation, in eV", "methods_and_checks": ["A threshold is the least energy that an electron has to bring for the parts at rest, with no barrier or resonance calculated, and a negative one means that the step gives out energy. Single points in PySCF, in a triple-zeta basis with diffuse functions (quadruple zeta for CCSD(T)), on ωB97X-D3(BJ) structures, with a shared spin–orbit shift and, unless the value is vertical, zero-point energy. A member may never have been made. Each ion has the lowest form that any start reached. Other isomers weren't searched for, and may lie lower. The check that follows covers only the members that are marked as within it. On 16 measured thresholds of dissociative ionisation (of halomethanes, three hydrides and three carbonyls), ωB97M-V is off by a mean of 0.25 eV (2.1%), which passes the limit of 3% that was set beforehand, as do its trends."], "members": [{"member": "e⁻ + AsCl → As⁺ + Cl + 2 e⁻", "note": "One determinant may give only part of the spin–orbit lowering of the free As⁺, so thresholds that produce it may be too high.", "ωB97M-V": 12.79, "PBE0-D3(BJ)": 13.05, "r²SCAN-D4": 13.26, "B2GP-PLYP-D3(BJ)": 12.76, "CCSD(T)": 12.77}, {"member": "e⁻ + AsCl2 → AsCl⁺ + Cl + 2 e⁻", "ωB97M-V": 12.05, "PBE0-D3(BJ)": 12.2, "r²SCAN-D4": 12.29, "B2GP-PLYP-D3(BJ)": 12.01, "CCSD(T)": 12.02}, {"member": "e⁻ + AsCl3 → AsCl2⁺ + Cl + 2 e⁻", "ωB97M-V": 11.75, "PBE0-D3(BJ)": 11.82, "r²SCAN-D4": 11.83, "B2GP-PLYP-D3(BJ)": 11.71, "CCSD(T)": 11.73}], "agreement": {"margin": 0.05, "all methods": {"on_each_member's_sign": {"agree": 3, "disagree": 0}, "on_each_pair's_order": {"agree": 3, "disagree": 0}}, "PBE0-D3(BJ) against ωB97M-V": {"on_each_member's_sign": {"agree": 3, "disagree": 0}, "on_each_pair's_order": {"agree": 3, "disagree": 0}, "mean_difference": 0.16, "mean_absolute_difference_as_percent_of_the_mean_size": 1.3, "mean_absolute_difference_in_changes_between_members_as_percent_of_their_mean_size": 18.3}, "r²SCAN-D4 against ωB97M-V": {"on_each_member's_sign": {"agree": 3, "disagree": 0}, "on_each_pair's_order": {"agree": 3, "disagree": 0}, "mean_difference": 0.263, "mean_absolute_difference_as_percent_of_the_mean_size": 2.2, "mean_absolute_difference_in_changes_between_members_as_percent_of_their_mean_size": 37.5}, "B2GP-PLYP-D3(BJ) against ωB97M-V": {"on_each_member's_sign": {"agree": 3, "disagree": 0}, "on_each_pair's_order": {"agree": 3, "disagree": 0}, "mean_difference": -0.0367, "mean_absolute_difference_as_percent_of_the_mean_size": 0.3, "mean_absolute_difference_in_changes_between_members_as_percent_of_their_mean_size": 1.0}, "CCSD(T) against ωB97M-V": {"on_each_member's_sign": {"agree": 3, "disagree": 0}, "on_each_pair's_order": {"agree": 3, "disagree": 0}, "mean_difference": -0.0233, "mean_absolute_difference_as_percent_of_the_mean_size": 0.2, "mean_absolute_difference_in_changes_between_members_as_percent_of_their_mean_size": 1.0}}}, {"quantity": "the threshold at 0 K of dissociative attachment, with the electron on what remains, in eV", "methods_and_checks": ["A threshold is the least energy that an electron has to bring for the parts at rest, with no barrier or resonance calculated, and a negative one means that the step gives out energy. Single points in PySCF, in a triple-zeta basis with diffuse functions (quadruple zeta for CCSD(T)), on ωB97X-D3(BJ) structures, with a shared spin–orbit shift and, unless the value is vertical, zero-point energy. A member may never have been made. Each ion has the lowest form that any start reached. Other isomers weren't searched for, and may lie lower. Thresholds of attachment aren't checked against measurements."], "members": [{"member": "e⁻ + AsCl → As⁻ + Cl", "ωB97M-V": 2.38, "PBE0-D3(BJ)": 2.44, "r²SCAN-D4": 2.44, "B2GP-PLYP-D3(BJ)": 2.37, "CCSD(T)": 2.26}, {"member": "e⁻ + AsCl2 → AsCl⁻ + Cl", "ωB97M-V": 1.86, "PBE0-D3(BJ)": 1.96, "r²SCAN-D4": 2.0, "B2GP-PLYP-D3(BJ)": 1.86, "CCSD(T)": 1.78}, {"member": "e⁻ + AsCl3 → AsCl2⁻ + Cl", "note": "The methods disagree on the spin of AsCl2⁻: the triplet is lower in r²SCAN-D4, by up to 0.04 eV. The relaxed AsCl2⁻ is taken as the singlet in every method.", "ωB97M-V": 1.38, "PBE0-D3(BJ)": 1.5, "r²SCAN-D4": 1.56, "B2GP-PLYP-D3(BJ)": 1.4, "CCSD(T)": 1.33}], "agreement": {"margin": 0.05, "all methods": {"on_each_member's_sign": {"agree": 3, "disagree": 0}, "on_each_pair's_order": {"agree": 3, "disagree": 0}}, "PBE0-D3(BJ) against ωB97M-V": {"on_each_member's_sign": {"agree": 3, "disagree": 0}, "on_each_pair's_order": {"agree": 3, "disagree": 0}, "mean_difference": 0.0933, "mean_absolute_difference_as_percent_of_the_mean_size": 5.0, "mean_absolute_difference_in_changes_between_members_as_percent_of_their_mean_size": 6.0}, "r²SCAN-D4 against ωB97M-V": {"on_each_member's_sign": {"agree": 3, "disagree": 0}, "on_each_pair's_order": {"agree": 3, "disagree": 0}, "mean_difference": 0.127, "mean_absolute_difference_as_percent_of_the_mean_size": 6.8, "mean_absolute_difference_in_changes_between_members_as_percent_of_their_mean_size": 12.0}, "B2GP-PLYP-D3(BJ) against ωB97M-V": {"on_each_member's_sign": {"agree": 3, "disagree": 0}, "on_each_pair's_order": {"agree": 3, "disagree": 0}, "mean_difference": 0.00333, "mean_absolute_difference_as_percent_of_the_mean_size": 0.5, "mean_absolute_difference_in_changes_between_members_as_percent_of_their_mean_size": 3.0}, "CCSD(T) against ωB97M-V": {"on_each_member's_sign": {"agree": 3, "disagree": 0}, "on_each_pair's_order": {"agree": 3, "disagree": 0}, "mean_difference": -0.0833, "mean_absolute_difference_as_percent_of_the_mean_size": 4.4, "mean_absolute_difference_in_changes_between_members_as_percent_of_their_mean_size": 7.0}}}]}